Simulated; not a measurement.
{"formula": "La11Pd4Ga9", "space_group": "Cmmm", "property": "electric field gradients and quadrupole couplings", "method": {"name": "r²SCAN", "program": "our DFT code", "known_error": "In our tests on 74 crystals, 83 quadrupole couplings of various elements lay typically 10% from the measured ones, and within 25% four times in five, though small ones can be far off."}, "notes": ["The gradients are for atoms at rest. Vzz is the tensor's principal value of largest size. A coupling is the size of eQVzz/h, for the isotope's tabulated quadrupole moment Q (Stone, IAEA, INDC(NDS)-0833, 2021). A site's number counts its element's sites in the structure's order.", "The gradient at Pd is what is left of large parts that cancel. In our repeats of gradients over 0.3 × 10²¹ V/m² that passed our other checks, our DFT code's and VASP's sizes differed by over a quarter at 3 of 36 sites of Pd and 12 of 55 of Pt."], "caution": "Some of these results are doubtful; see the notes after them.", "structure": {"cell": {"a": 14.372, "b": 21.688, "c": 3.878}, "sites": [["La", "2a", 0, 0, 0], ["La", "4g", 0.305, 0, 0], ["La", "4i", 0, 0.1663, 0], ["La", "4i", 0, 0.3722, 0], ["La", "8p", 0.2349, 0.1768, 0], ["Pd", "8q", 0.1587, 0.3979, 0.5], ["Ga", "2c", 0.5, 0, 0.5], ["Ga", "8q", 0.0987, 0.2688, 0.5], ["Ga", "8q", 0.1494, 0.0698, 0.5]], "relaxed_in": "r²SCAN", "starting_structure": "a guess, made by putting other elements into a known structure and scaling its cell"}, "values": {"sites": {"La1": {"Vzz_1e21_V_per_m2": 14.4, "asymmetry": 0.1, "isotope": "139La", "quadrupole_coupling_size_MHz": 71.8, "highest_NQR_line_MHz": 15.4}, "La2": {"Vzz_1e21_V_per_m2": -4.51, "asymmetry": 0.29, "isotope": "139La", "quadrupole_coupling_size_MHz": 22.5, "highest_NQR_line_MHz": 4.77}, "La3": {"Vzz_1e21_V_per_m2": 13.8, "asymmetry": 0.19, "isotope": "139La", "quadrupole_coupling_size_MHz": 68.9, "highest_NQR_line_MHz": 14.7}, "La4": {"Vzz_1e21_V_per_m2": -5.31, "asymmetry": 0.2, "isotope": "139La", "quadrupole_coupling_size_MHz": 26.4, "highest_NQR_line_MHz": 5.64}, "La5": {"Vzz_1e21_V_per_m2": -12.5, "asymmetry": 0.8, "isotope": "139La", "quadrupole_coupling_size_MHz": 62.3, "highest_NQR_line_MHz": 12.4}, "Pd": {"Vzz_1e21_V_per_m2": 17.7, "asymmetry": 0.46, "isotope": "105Pd", "quadrupole_coupling_size_MHz": 283, "highest_NQR_line_MHz": 81.7}, "Ga1": {"Vzz_1e21_V_per_m2": 2.22, "asymmetry": 0.47, "Vzz_axis": "along c", "isotope": "69Ga", "quadrupole_coupling_size_MHz": 9.18, "highest_NQR_line_MHz": 4.75}, "Ga2": {"Vzz_1e21_V_per_m2": 4.05, "asymmetry": 0.48, "Vzz_axis": "along c", "isotope": "69Ga", "quadrupole_coupling_size_MHz": 16.8, "highest_NQR_line_MHz": 8.7}, "Ga3": {"Vzz_1e21_V_per_m2": -3.87, "asymmetry": 0.57, "Vzz_axis": "towards a neighbouring Pd", "isotope": "69Ga", "quadrupole_coupling_size_MHz": 16.0, "highest_NQR_line_MHz": 8.44}}}, "ground_state": {"method": "r²SCAN", "program": "our DFT code", "energy_above_hull_meV_per_atom": 45, "magnetic_order": "none"}, "notes_on_the_results": {"notes": ["By Löwdin's projections, Ga1's p orbital along the axis of Vzz holds 0.70 electrons, and the two across it 0.80 each on average; Ga2's p orbital along the axis of Vzz holds 0.67 electrons, and the two across it 0.78 each on average; Ga3's p orbital along the axis of Vzz holds 0.81 electrons, and the two across it 0.70 each on average. These counts move charge from anions to cations, so they compare only between sites with like neighbours, and to about 0.03 electron. In our tests an imbalance of under 0.2 electron followed the gradient poorly.", "At La1, La2, La3, La4, La5 and Pd, a coarser mesh of k-points may change the gradient by up to a quarter, or by 0.04 × 10²¹ V/m² where it is small."]}, "run_times": {"this_property": ["Our DFT code, r²SCAN single point with electric field gradients, 2 runs (24 atoms): 60 s (168 k-points) and 76 s (300 k-points) on 16 vCPUs (Intel Xeon).", "Our DFT code, r²SCAN single point (24 atoms, 168 k-points): 36 s on 16 vCPUs (AMD EPYC).", "Together these used 46 vCPU-minutes."]}}